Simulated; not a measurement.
{"material": "amorphous Al₂O₃", "defect": "interstitial Pt", "method": "These results are calculated by density functional theory, in the hybrid HSE06 unless a key names another functional. The film is modelled by 6 periodic cells, with no surface, which were chosen from 8 for a low energy and a wide gap. First the learned potential PET-MAD-S 1.6 quenched them from the melt at about 60 K/ps, with springs to keep hot anions from pairing. r²SCAN then aged each by keeping whichever of over 100 local disturbances lowered it, and r²SCAN+rVV10 relaxed it to zero stress. Plain r²SCAN then relaxed its atoms once more. Each site is a random hollow of a cell. The film only relaxes about the defect, and isn't melted or annealed with it, so an impurity that was there during growth may be bonded otherwise. The search can move the defect by a bond or more, and to another place at each charge. Our plane-wave PAW DFT code relaxed each charge at fixed volume and spin, first in r²SCAN (500 eV) from distorted starts and from the neighbouring charges' structures, and then in HSE06 (450 eV) from the best of those, at the k-point (¼, ¼, ¼), with Γ too for the band edges. Spin–orbit coupling and zero-point motion are left out. Charged cells have Kumagai and Oba's correction, and vertical levels that of Gake et al., both in our own code, with the film's dielectric constants from perturbation theory in r²SCAN, at Γ in one to three of its cells.", "known_error": "In our tests, mostly on vacancies, H and main-group guests in oxides and nitrides, a site's thermodynamic level in HSE06 moved by 0.05 eV in VASP at the same structures (root mean square), by 0.2 in a cell four times as large, and by 0.2 with 60% more starts, which moved a mean of six sites by 0.1. Most hardly moved, and a few by 1 eV or more. Those starts moved HSE06's vertical levels by 0.4 eV, and formation energies in both HSE06 and r²SCAN by 0.2, apart from two sites in Si₃N₄. Where we compared them, HSE06's gaps of such cells lay from about 1.5 eV under measured ones (SiO₂ and AlN) to about 1 over (Nb₂O₅), so whether a level near an edge is in a real film's gap isn't settled.", "check_against_measurements": "In HSE06, eleven vertical levels in amorphous oxides were 0.9 eV from measured absorption, photoemission and detrapping energies (root mean square), which misses our bar of 0.6, though an absorption also has the attraction that these leave out. The error in a change was 1.2 eV, against 2.1 for predicting none. HSE06's thermodynamic levels in two silicate glasses failed against redox potentials in melts: under 80% of pairs were in order, and changes were worse than predicting none. A melt compensates each charge and these cells don't, and the errors follow the defect's charge, by about 1 eV for each unit.", "definitions": "A level is the Fermi level at which two relaxed charges are equal in energy, whatever barrier lies between them. A vertical level keeps the atoms of its first charge, and has no attraction between electron and hole. Each method's edges are its own highest filled and lowest empty levels of the same cell with nothing added. They can be tail states, and they and the film's own traps can lie on the miscoordinated atoms that a fast quench leaves. U is the level at which a charge gains an electron less that at which it loses one. It is given only at sites where every carrier is on or beside the defect, and the spin on the Pt changes in both steps with no bond between anions made or broken, so its mean needn't be the difference of the mean levels. A carrier counts as spread if under about half of it lies in a sphere of 15 atoms' volume. So small a cell can't hold a shallow, hydrogen-like state. A state with no unpaired electron is spin-restricted. Each method has its own state of each charge, which is the lowest that it found, except that one with a spread carrier has to be 0.7 eV lower to count, and one with a carrier trapped elsewhere 0.5 eV. Charges that weren't tried can be lower, as the film itself can trap further carriers. A bond is any contact within 0.45 Å of the covalent radii's sum that no third atom bridges at over 80°. Formation energies have the Fermi level at the method's own valence edge, and exchange atoms with fcc Pt. They leave out what the glass itself gained, where undoing the defect shows a gain. If the Pt held all the change, its formal valence would be the charge. An atom's spin or share is that in its Voronoi cell.", "charges_tried": ["+3", "+2", "+1", "0", "−1"], "charges_left_out_as_too_large_for_the_cell": ["+4"], "site": "3 of 6", "place_angstrom": [3.01, 3.16, 6.47], "the_host_cells_atoms_by_number_of_bonds_in_r2scan": {"Al": {"4": 24, "5": 19, "6": 1}, "O": {"2": 4, "3": 59, "4": 3}}, "structure_before_relaxing_made_from_the_r2scan_host": {"lattice_angstrom": [[10.36, -0.039, 0.271], [-0.034, 10.699, -0.003], [0.277, 0.0, 10.578]], "positions_angstrom": {"Al1": [6.64, 3.49, 2.89], "Al2": [4.87, 0.6, 7.61], "Al3": [2.27, 4.06, 1.76], "Al4": [3.29, 3.56, 9.6], "Al5": [0.26, 8.84, 6.88], "Al6": [3.86, 2.22, 3.16], "Al7": [3.17, 7.87, 3.93], "Al8": [5.97, -0.2, 2.23], "Al9": [10.06, 8.43, 10.14], "Al10": [8.07, 2.17, 9.55], "Al11": [4.71, -0.04, 4.65], "Al12": [8.14, 10.13, 8.16], "Al13": [0.46, 6.26, 5.13], "Al14": [3.46, 5.35, 4.43], "Al15": [5.37, 5.02, 0.51], "Al16": [1.55, 4.8, 7.58], "Al17": [7.13, 4.72, 5.48], "Al18": [10.1, 0.79, 10.67], "Al19": [1.89, 7.46, 0.78], "Al20": [8.29, 7.27, 4.02], "Al21": [7.85, 9.95, 4.78], "Al22": [5.95, 6.98, 3.01], "Al23": [2.87, 0.37, 9.79], "Al24": [0.23, 5.87, 2.11], "Al25": [1.54, 1.74, 7.71], "Al26": [4.91, 2.13, 0.48], "Al27": [2.73, 7.64, 8.69], "Al28": [7.89, 6.03, 0.9], "Al29": [6.01, 8.45, 6.64], "Al30": [8.56, 1.35, 2.71], "Al31": [9.77, 3.57, 4.16], "Al32": [2.48, 9.98, 6.29], "Al33": [5.62, 10.11, 9.77], "Al34": [0.95, 1.42, 2.79], "Al35": [4.57, 7.96, 0.97], "Al36": [2.71, 10.08, 2.18], "Al37": [9.54, 3.67, 7.27], "Al38": [4.51, 5.61, 7.4], "Al39": [10.14, 9.27, 2.44], "Al40": [4.81, 3.06, 5.75], "Al41": [7.15, 7.49, 9.43], "Al42": [9.93, 0.85, 5.75], "Al43": [10.46, 4.06, 10.46], "Al44": [6.22, 3.58, 8.28], "O45": [9.73, 6.1, 3.99], "O46": [8.01, 3.18, 8.09], "O47": [0.76, 10.31, 5.93], "O48": [9.71, 9.16, 8.56], "O49": [5.12, 10.07, 6.33], "O50": [7.03, 6.0, 4.34], "O51": [5.39, 2.39, 2.24], "O52": [5.5, 8.72, 2.36], "O53": [8.98, 8.91, 3.73], "O54": [2.1, 6.56, 4.51], "O55": [1.24, 0.91, 9.28], "O56": [1.8, 3.81, 10.6], "O57": [6.08, 3.57, 4.6], "O58": [1.96, 5.85, 1.54], "O59": [8.75, 4.0, 5.64], "O60": [3.99, 3.88, 0.65], "O61": [2.33, 10.07, 0.54], "O62": [8.89, 0.64, 4.27], "O63": [9.52, 5.29, 1.0], "O64": [4.83, 7.33, 7.3], "O65": [8.72, 0.54, 9.47], "O66": [9.81, 9.76, 0.74], "O67": [3.24, 9.4, 4.8], "O68": [7.5, 0.5, 1.72], "O69": [6.82, 5.84, 10.0], "O70": [4.52, 6.76, 4.11], "O71": [0.61, 4.18, 2.72], "O72": [6.48, 0.24, 8.48], "O73": [6.27, 4.9, 6.99], "O74": [6.35, -0.06, 4.04], "O75": [3.4, 4.04, 3.31], "O76": [10.36, 2.04, 7.15], "O77": [5.26, 6.37, 12.15], "O78": [8.5, 10.51, 6.46], "O79": [2.94, 0.8, 7.09], "O80": [3.82, 1.87, 9.85], "O81": [7.62, 7.09, 2.31], "O82": [2.41, 2.12, 2.14], "O83": [4.13, 1.72, 4.85], "O84": [1.13, 10.33, 2.92], "O85": [2.72, 6.01, 7.96], "O86": [10.08, 7.45, 6.29], "O87": [6.79, 4.61, 1.56], "O88": [3.88, 4.59, 5.97], "O89": [6.04, 8.53, 10.32], "O90": [5.19, 0.34, 0.63], "O91": [4.09, 0.24, 2.92], "O92": [7.08, 8.35, 5.21], "O93": [0.41, 2.14, 4.32], "O94": [2.04, 8.68, 7.39], "O95": [2.98, 8.29, 2.2], "O96": [10.09, 1.34, 1.84], "O97": [8.33, 3.04, 3.17], "O98": [6.45, 2.78, 9.97], "O99": [4.09, 10.17, 8.88], "O100": [7.21, 8.49, 7.98], "O101": [10.36, 4.52, 8.72], "O102": [8.67, 7.4, 10.3], "O103": [3.35, 7.56, -0.3], "O104": [0.7, 4.76, 6.04], "O105": [5.34, 2.32, 7.24], "O106": [2.33, 3.29, 8.04], "O107": [1.25, 7.65, 9.76], "O108": [4.68, 4.48, 8.83], "O109": [9.48, 2.62, 10.47], "O110": [10.73, 7.66, 2.03], "Pt111": [3.01, 3.16, 6.47]}}, "gap_in_hse06_ev": 5.53, "gap_in_r2scan_ev": 4.41, "levels": [{"charges": "+3/+2", "above_valence_edge_in_hse06_ev": 0.17, "below_conduction_edge_in_hse06_ev": 5.35, "above_valence_edge_in_r2scan_ev": -0.52}, {"charges": "+2/+1", "above_valence_edge_in_hse06_ev": 2.35, "below_conduction_edge_in_hse06_ev": 3.17, "above_valence_edge_in_r2scan_ev": 1.38}, {"charges": "+1/0", "above_valence_edge_in_hse06_ev": 2.09, "below_conduction_edge_in_hse06_ev": 3.43, "above_valence_edge_in_r2scan_ev": 1.19}, {"charges": "0/−1", "above_valence_edge_in_hse06_ev": 5.05, "below_conduction_edge_in_hse06_ev": 0.47, "above_valence_edge_in_r2scan_ev": 3.99}, {"charges": "+2/0", "above_valence_edge_in_hse06_ev": 2.22, "below_conduction_edge_in_hse06_ev": 3.3, "above_valence_edge_in_r2scan_ev": 1.29}], "vertical_levels": [{"from_charge": "+3", "to_charge": "+2", "above_valence_edge_in_hse06_ev": 1.63, "below_conduction_edge_in_hse06_ev": 3.9}, {"from_charge": "+2", "to_charge": "+3", "above_valence_edge_in_hse06_ev": -1.02, "below_conduction_edge_in_hse06_ev": 6.54, "notes_on_hse06": ["Here it lies within the valence band."]}, {"from_charge": "+2", "to_charge": "+1", "above_valence_edge_in_hse06_ev": 4.39, "below_conduction_edge_in_hse06_ev": 1.13}, {"from_charge": "+1", "to_charge": "+2", "above_valence_edge_in_hse06_ev": 0.06, "below_conduction_edge_in_hse06_ev": 5.47}, {"from_charge": "+1", "to_charge": "0", "above_valence_edge_in_hse06_ev": 4.11, "below_conduction_edge_in_hse06_ev": 1.42}, {"from_charge": "0", "to_charge": "+1", "above_valence_edge_in_hse06_ev": 0.56, "below_conduction_edge_in_hse06_ev": 4.96}, {"from_charge": "−1", "to_charge": "0", "above_valence_edge_in_hse06_ev": 2.74, "below_conduction_edge_in_hse06_ev": 2.78}], "u_by_charge_in_hse06_ev": {"+2": 2.18, "+1": -0.26, "0": 2.96}, "states_in_hse06": [{"charge": "+3", "unpaired_electrons": 1, "carriers": "on or beside the defect", "lowest_of_the_charges_tried_at_fermi_levels": "below 0.17 eV", "formation_energy_in_r2scan_ev": 1.29, "correction_included_in_hse06_ev": 2.71, "bonds_of_the_added_Pt": "O at 2.01, O at 2.03, O at 2.07, O at 2.07, O at 2.37 Å", "atoms_with_most_spin": [{"atom": "Pt111", "spin": 0.6}, {"atom": "O75", "spin": 0.27, "from_the_added_atom_angstrom": 2.4, "bonds": "Al at 1.72, Al at 1.94, Al at 2.05, Pt at 2.37 Å"}], "unpaired_electrons_tried_in_either_method": [1, 3], "starts": {"HSE06": 1, "r²SCAN": 26}, "largest_force_ev_per_angstrom": 0.017, "relaxed_positions_of_atoms_that_moved_over_0.15_angstrom": {"Al5": [0.42, 8.83, 6.87], "Al8": [5.99, 0.08, 2.24], "Al10": [7.95, 2.05, 9.57], "Al11": [5.1, -0.81, 4.51], "Al14": [3.61, 5.4, 4.3], "Al15": [5.32, 5.13, 0.61], "Al16": [1.4, 4.84, 7.66], "Al17": [7.17, 4.89, 5.48], "Al20": [8.56, 7.16, 3.8], "Al22": [6.05, 7.16, 3.11], "Al24": [0.29, 5.81, 1.99], "Al29": [5.79, 8.54, 6.82], "Al31": [9.75, 3.75, 4.12], "Al32": [2.72, 9.99, 6.28], "Al37": [9.35, 3.52, 7.33], "Al40": [5.02, 3.2, 5.76], "O45": [9.82, 5.88, 3.95], "O46": [7.86, 3.07, 8.09], "O49": [4.72, 10.05, 6.39], "O50": [7.2, 6.37, 4.59], "O52": [5.52, 8.9, 2.62], "O54": [2.17, 6.48, 4.37], "O57": [6.1, 3.82, 4.49], "O62": [9.12, 0.68, 4.26], "O64": [4.7, 7.32, 7.48], "O67": [3.27, 9.27, 4.69], "O68": [7.54, 0.67, 1.67], "O71": [0.62, 4.09, 2.6], "O73": [6.07, 4.77, 6.87], "O74": [6.47, 0.27, 4.04], "O77": [5.34, 6.5, 12.27], "O83": [3.8, 2.16, 4.91], "O86": [10.26, 7.44, 6.23], "O89": [6.08, 8.64, 10.45], "O91": [4.15, 0.27, 3.08], "O92": [6.46, 8.8, 5.2], "O93": [0.64, 2.28, 4.4], "O101": [10.19, 4.5, 8.65], "O104": [0.87, 4.71, 5.93], "Pt111": [2.21, 3.35, 5.23]}}, {"charge": "+2", "unpaired_electrons": 0, "carriers": "on or beside the defect", "lowest_of_the_charges_tried_at_fermi_levels": "above 0.17 eV and below 2.22 eV", "formation_energy_in_r2scan_ev": 0.77, "correction_included_in_hse06_ev": 1.36, "bonds_of_the_added_Pt": "O at 2.02, O at 2.05, O at 2.09, O at 2.10 Å", "other_minima": [{"uncorrected_energy_over_this_in_hse06_ev": 1.1, "unpaired_electrons": 2}], "unpaired_electrons_tried_in_either_method": [0, 2], "starts": {"HSE06": 2, "r²SCAN": 25}, "largest_force_ev_per_angstrom": 0.041, "relaxed_positions_of_atoms_that_moved_over_0.15_angstrom": {"Al5": [0.41, 8.85, 6.87], "Al8": [5.95, 0.22, 2.27], "Al11": [5.09, -0.86, 4.46], "Al14": [3.53, 5.3, 4.27], "Al15": [5.32, 5.13, 0.63], "Al16": [1.41, 4.83, 7.72], "Al20": [8.52, 7.15, 3.8], "Al22": [6.0, 7.11, 3.14], "Al29": [5.77, 8.55, 6.84], "Al31": [9.75, 3.74, 4.13], "Al32": [2.72, 10.0, 6.27], "Al36": [2.75, 10.1, 2.33], "Al37": [9.4, 3.58, 7.32], "Al40": [4.94, 3.16, 5.75], "O45": [9.8, 5.9, 3.96], "O49": [4.7, 10.04, 6.38], "O50": [7.16, 6.33, 4.58], "O52": [5.46, 8.87, 2.69], "O54": [2.12, 6.43, 4.36], "O57": [6.1, 3.74, 4.52], "O62": [9.08, 0.66, 4.26], "O64": [4.68, 7.34, 7.51], "O67": [3.25, 9.24, 4.67], "O68": [7.54, 0.65, 1.68], "O73": [6.08, 4.81, 6.88], "O74": [6.45, 0.26, 4.06], "O75": [3.59, 4.11, 3.05], "O77": [5.32, 6.5, 12.27], "O83": [3.72, 2.17, 4.89], "O86": [10.24, 7.46, 6.24], "O88": [3.72, 4.55, 5.91], "O89": [6.09, 8.63, 10.48], "O91": [4.13, 0.3, 3.08], "O92": [6.46, 8.78, 5.23], "O93": [0.56, 2.27, 4.42], "O101": [10.2, 4.52, 8.71], "O106": [2.17, 3.3, 8.12], "Pt111": [2.12, 3.33, 5.32]}}, {"charge": "+1", "unpaired_electrons": 1, "carriers": "on or beside the defect", "formation_energy_in_r2scan_ev": 2.14, "correction_included_in_hse06_ev": 0.43, "bonds_of_the_added_Pt": "O at 2.02, O at 2.07, O at 2.33 Å", "atoms_with_most_spin": [{"atom": "Pt111", "spin": 0.71}, {"atom": "O79", "spin": 0.13, "from_the_added_atom_angstrom": 2.3, "bonds": "Al at 1.79, Al at 1.86, Al at 1.94, Pt at 2.33 Å"}], "unpaired_electrons_tried_in_either_method": [1, 3], "starts": {"HSE06": 2, "r²SCAN": 18}, "largest_force_ev_per_angstrom": 0.02, "relaxed_positions_of_atoms_that_moved_over_0.15_angstrom": {"Al2": [4.6, 0.74, 7.54], "Al7": [3.11, 7.67, 3.83], "Al8": [6.0, 0.04, 2.19], "Al11": [5.02, -0.74, 4.51], "Al12": [8.15, 9.97, 8.11], "Al17": [7.16, 4.99, 5.5], "Al18": [9.91, 0.74, 10.74], "Al20": [8.53, 7.13, 3.77], "Al23": [2.77, 0.45, 9.96], "Al25": [1.38, 1.77, 7.84], "Al27": [2.86, 7.72, 8.64], "Al29": [5.78, 8.79, 7.01], "Al32": [2.6, 10.0, 6.16], "Al36": [2.73, 10.03, 2.38], "Al38": [4.42, 5.71, 7.47], "Al40": [5.02, 3.32, 5.84], "O45": [9.79, 5.89, 3.95], "O49": [4.5, 10.15, 6.3], "O50": [7.14, 6.46, 4.59], "O52": [5.51, 8.84, 2.52], "O54": [2.09, 6.39, 4.43], "O57": [6.13, 3.91, 4.53], "O61": [2.44, 10.13, 0.71], "O64": [4.66, 7.5, 7.61], "O65": [8.51, 0.49, 9.42], "O67": [3.17, 9.21, 4.58], "O68": [7.59, 0.58, 1.62], "O72": [6.25, -0.22, 8.13], "O74": [6.45, 0.2, 3.96], "O79": [2.74, 0.96, 7.02], "O83": [4.27, 2.04, 4.95], "O92": [6.35, 8.9, 5.33], "O99": [3.91, 10.32, 8.89], "O100": [7.29, 8.31, 7.95], "Pt111": [2.25, 2.17, 5.09]}}, {"charge": "0", "unpaired_electrons": 0, "carriers": "on or beside the defect", "lowest_of_the_charges_tried_at_fermi_levels": "above 2.22 eV and below 5.05 eV", "formation_energy_in_r2scan_ev": 3.34, "bonds_of_the_added_Pt": "O at 2.02, O at 2.07, Al at 2.44, Al at 2.51, Al at 2.91 Å", "unpaired_electrons_tried_in_either_method": [0, 2], "starts": {"HSE06": 1, "r²SCAN": 18}, "largest_force_ev_per_angstrom": 0.043, "relaxed_positions_of_atoms_that_moved_over_0.15_angstrom": {"Al31": [9.72, 3.71, 4.13], "O82": [2.45, 2.15, 1.92], "O93": [0.27, 2.2, 4.34], "Pt111": [2.2, 2.01, 4.92]}}, {"charge": "−1", "unpaired_electrons": 1, "carriers": "on or beside the defect", "lowest_of_the_charges_tried_at_fermi_levels": "above 5.05 eV", "formation_energy_in_r2scan_ev": 7.33, "correction_included_in_hse06_ev": -0.15, "bonds_of_the_added_Pt": "O at 2.17, Al at 2.51, Al at 2.62, Al at 2.65 Å", "atoms_with_most_spin": [{"atom": "Pt111", "spin": 0.42}, {"atom": "O83", "spin": 0.16, "from_the_added_atom_angstrom": 2.6, "bonds": "Al at 1.76, Al at 1.76, Al at 1.86 Å"}, {"atom": "Al40", "spin": 0.12, "from_the_added_atom_angstrom": 2.6, "bonds": "O at 1.76, O at 1.79, O at 1.85, O at 1.85, Pt at 2.62 Å"}], "unpaired_electrons_tried_in_either_method": [1], "starts": {"HSE06": 1, "r²SCAN": 14}, "largest_force_ev_per_angstrom": 0.047, "relaxed_positions_of_atoms_that_moved_over_0.15_angstrom": {"Al11": [4.8, -0.2, 4.63], "Al31": [9.64, 3.74, 4.11], "Al40": [4.63, 3.04, 5.76], "O74": [6.41, -0.27, 3.98], "O79": [3.02, 0.71, 7.2], "O83": [4.57, 1.53, 4.85], "O88": [3.95, 4.74, 5.99], "O93": [0.16, 2.23, 4.28], "Pt111": [2.16, 2.47, 5.08]}}]}